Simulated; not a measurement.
{"formula": "RbOH·H2O", "space_group": "Cmc2_1", "property": "point defect", "of": {"defect": "Dy on Rb's site"}, "method": {"name": "r²SCAN supercell at one k-point, searched from several starting structures in PBEsol, corrected for its size, and set against HSE06's band edges, with the 4f electrons of Dy held in the core, as many as Dy³⁺ has", "program": "VASP 6.6.1, with our DFT code for the band edges and the permittivity, and pydefect 0.10.1 for the correction", "known_error": "This sort of defect wasn't checked systematically, but donors' levels deeper than 0.1 eV were 0.4 eV from measured ones on average, and anion vacancies' 0.6 eV; any level at which the 4f shell of Dy gains or loses an electron is missing, and so is any charge that needs one; formation energies were 0.5 eV off for Schottky and Frenkel pairs, nearly all in halides, and a like calculation of neutral oxygen vacancies was 0.8 eV off."}, "notes": ["Charges from +2 to 0 were calculated, in a supercell of 72 atoms whose images lie 10.3 Å apart. There, at one mean-value k-point, away from Γ, VASP relaxed eleven defect structures with PBEsol, and then, with r²SCAN, the best at each charge that the defect held. A relaxation stops, often at its first step in the second functional, once it is predicted to gain under 4 meV more in the first or 8 meV in the second, and that gain is counted. One that runs out of steps may have up to 50 meV left. The size correction (after Kumagai and Oba) uses a static permittivity of 5.1 to 8.0 by axis.", "Only the nearest neighbours are listed, so longer bonds may be left out.", "The remaining notes are on the crystal's structure and ground state.", "The gap in r²SCAN is typically 20 to 30% too narrow, by our tests."], "caution": "Some of these results are doubtful; see the notes after them.", "values": {"stable_charges": null, "transition_levels": null, "formation_energy_with_fermi_level_at_valence_band_top_eV": null, "formation_energy_with_fermi_level_in_mid_gap_eV": null}, "structure": {"cell": {"a": 4.225, "b": 10.909, "c": 5.973}, "sites": [["Rb", "4a", 0, 0.1526, 0], ["O", "4a", 0, 0.1592, 0.4905], ["O", "4a", 0, 0.4666, 0.1015], ["H", "4a", 0, 0.4892, 0.2582], ["H", "8b", 0.1914, 0.1088, 0.5355]], "relaxed_in": "r²SCAN", "starting_structure": "a calculated one from the Materials Project"}, "ground_state": {"method": "r²SCAN", "program": "our DFT code", "energy_above_hull_meV_per_atom": 0, "magnetic_order": "none"}, "notes_on_the_results": {"notes": ["The band edges are HSE06's, by our DFT code, 6.1 eV apart. Aligned by the mean electrostatic potential, HSE06's valence-band top lies 0.79 eV below r²SCAN's, and its conduction-band bottom 0.28 eV above r²SCAN's, whose gap is 5.07 eV with the supercell's settings. Unless it is said below, a deep level stays put while those edges move, so its depth changes by that edge's shift.", "The defect's levels aren't settled, since at a charge of +1 and 0 the whole cell rearranged. Started from the same rearrangement, the perfect supercell gains nothing that matters in PBEsol, so the rearrangement is the defect's own, and reaches too far for this cell.", "The study goes on without counting those runs of the defect, so none of the numbers below is settled. That leaves no calculated state at a charge of 0, though one there may be stable. It may lie far lower, so any formation energy below may be far too high, and any charge beyond those that were calculated is a guess. As the Fermi level rises through the gap, the defect's charge goes from +2 to +1, then 0. (+2/+1) lies 4.03 eV above the valence-band top and 2.10 eV below the conduction-band bottom: its electron traps itself on and around one O (one with 1 H and 3 Rb neighbours). That comes from the closed shell's own orbital, counted from the band edge, which avoids the self-interaction that spreads such a carrier. This level moves with that edge, so HSE06's shift is no part of its depth. (+1/0) isn't settled: at a charge of 0, a state that holds its electron may be missing. It isn't known whether the defect can turn negative.", "At a charge of +2, it has 8 O at 2.21 to 3.63 Å and 10 H at 2.72 to 2.99 Å, where Rb had 12 H at 2.92 to 3.33 Å and 10 O at 2.93 to 3.48 Å (of which 2 O are now 3.80 to 3.90 Å away and 2 H are now 3.36 to 3.44 Å away), and lies 0.4 Å off the site, and one O atom has moved 1.1 Å towards the defect's site. At a charge of +1 the defect has the trapped electron. 46% of its orbital is on one O, with 35% on one H and 8% on one Rb nearby. The O's bond to H, of 0.97 Å, lengthens by 0.58 Å, and its 3 bonds to Rb, of 2.94 to 3.36 Å, change by between −0.23 and +0.66 Å. The O moves 1.10 Å relative to those neighbours. A bond breaks between one H and one O, which part from 1.09 to 1.74 Å.", "Formation energy, not settled: 1.97 eV with the Fermi level in mid-gap (−4.17 eV at the valence-band top and 5.85 eV or less at the conduction-band bottom), under the conditions of growth that favour the defect most, with chemical potentials, counted from the elements at 0 K, of −6.67 eV for Dy and −1.41 eV for Rb, in equilibrium with H₂ gas at 1000 K and 1 bar and solid DyO(OH) (structure by analogy). Where the energy is below zero, the defect would form until it had moved the Fermi level.", "At a charge of +1 the defect can capture a hole from the valence-band top, which frees 4.03 eV. Its luminescence isn't settled, since its levels aren't, so these numbers are only for information. The atoms then move, by 7.7 amu^½ Å in mass-weighted distance, and give 4.27 eV to phonons, which is more than that, so it gives off no light. Of that relaxation, 0.67 eV is the correction for the cell's size, mostly for the ions' polarisation beyond it. The motion and its forces are only those within the cell. By the forces that set off that motion, the phonons' mean energy is 134 meV, and so the Huang–Rhys factor is 32. The two states' parabolas cross 0.00 eV up, which is the classical barrier to capture without light. Any error in HSE06's gap passes into these energies.", "At a charge of +1 and 0 at least one starting structure didn't settle, or rearranged the whole cell, and is left out. The 4f electrons of Dy are held in the core, so any band edge, level or trapping that they would bring is left out.", "These further numbers aren't settled. States at a charge of +1 and 0 aren't counted, since the whole cell rearranged. If they are counted, then by r²SCAN's own states, at +2, +1 and 0, without the trapped one, (+2/+1) lies 1.39 eV below the conduction-band bottom, and (+1/0) lies 0.39 eV below the conduction-band bottom.", "Another form of this crystal is 1 meV per atom lower, so this one may be unstable to a distortion that this supercell can't hold."]}, "run_times": {"this_property": ["Our DFT code, r²SCAN single point (12 atoms, 80 k-points): 7 s on 4 vCPUs (Intel Xeon).", "Our DFT code, HSE06 single point with band energies (12 atoms, 48 k-points, bands at 1 k-point): 20 s on 16 vCPUs (Intel Xeon).", "Our DFT code, r²SCAN single point with band energies (12 atoms, 144 k-points, bands at 4 k-points): 13 s on 4 vCPUs (Intel Xeon).", "Our DFT code, r²SCAN DFPT Γ-point phonons, permittivity and Born charges with their ground state (12 atoms, 80 k-points, further k-points of its own for the field's response): 17 s on 16 vCPUs (AMD EPYC).", "pydefect, finite-size charge corrections, 16 runs: 2 to 4 s each on 4 vCPUs (AMD EPYC), summing to 43 s.", "Its runs, timed or not, include those on the perfect crystal, and any on an element, but not those behind its hull of competing phases."]}}